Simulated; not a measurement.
{"formula": "Ti6Co7Ga16", "space_group": "I4/mmm", "property": "Bader charges", "method": {"name": "r²SCAN, with Bader's analysis of the density", "program": "our DFT code", "known_error": "In our tests on over 100 crystals, our DFT code's and VASP's mean charges of an element differed by 0.01 e in the median, and by about 0.3 e at most, in perchlorates, where our DFT code's match a calculation with all the electrons."}, "notes": ["Sites are numbered by element in the order of the structure's list, and are given only where an element's atoms differ by 0.05 e or more.", "A Bader charge is not an oxidation state: in a salt it's usually smaller, and in an alloy it also counts how the atoms share the space.", "Our own script averages the atoms' charges, and gives any maximum of the density on a bond between two like atoms of a non-metal or metalloid to those atoms.", "Electrons between the atoms, as in an electride, count as an atom's unless the density has a maximum there.", "The remaining notes are on the crystal's structure and ground state.", "r²SCAN puts the magnetic metals Cr, Fe and Co too low in energy beside many of their compounds, so one that has been made can seem unstable, most of all where that element is among its competing phases."], "caution": "The crystal's structure or ground state is in some doubt; see the notes after the results.", "structure": {"cell": {"a": 8.311, "c": 11.599}, "sites": [["Ti", "4e", 0, 0, 0.3121], ["Ti", "8h", 0.2968, 0.2968, 0], ["Co", "2a", 0, 0, 0], ["Co", "4c", 0, 0.5, 0], ["Co", "8f", 0.25, 0.25, 0.25], ["Ga", "16n", 0, 0.2431, 0.1216], ["Ga", "16n", 0, 0.3089, 0.3465]], "relaxed_in": "r²SCAN", "starting_structure": "a calculated one from the Materials Project"}, "values": {"mean_charges_e": {"Ti": 1.26, "Co": -0.65, "Ga": -0.19}, "charges_of_unlike_sites_e": {"Co1": -0.59, "Co2": -0.69, "Co3": -0.65, "Ga1": 0.04, "Ga2": -0.41}, "mean_basin_volumes_Å3": {"Ti": 11.4, "Co": 13.6, "Ga": 14.8}}, "ground_state": {"method": "r²SCAN", "program": "our DFT code", "energy_above_hull_meV_per_atom": 67, "magnetic_order": "ferrimagnetic"}, "notes_on_the_results": {"notes": ["The remaining notes are on the crystal's structure and ground state.", "The crystal's relaxation began in space group Fm-3m with 29 atoms in the primitive cell, and didn't keep that symmetry.", "DFT often gives a metal weak moments that the real one lacks, so this one's may not be real."]}, "run_times": {"this_property": ["Our DFT code, r²SCAN single point with Bader charges (29 atoms, 6×6×6 k-mesh, spin-polarised): 2.5 min on 16 vCPUs (AMD EPYC)."]}}